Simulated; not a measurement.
{"formula": "Ag3O2(SeO4)", "space_group": "Cmc2_1", "property": "magnetic moments under pressure", "method": {"name": "r²SCAN, from cells of slightly less and more volume with the shape and atoms relaxed, at 0 K", "program": "dft", "known_error": "In our tests of r²SCAN on three strongly magnetic metals, the net moment's fall with pressure was within 12% of the measured one in two of them, but three times too small in YFe₂, and in 29 crystals whose d ln m/d ln V was 1 or more, another meta-GGA found no magnetic order in half, and typically differed by a factor of two in the rest."}, "notes": ["The remaining notes are on the crystal's structure and ground state.", "Without a U, r²SCAN can turn an insulating oxide or halide with moments into a metal.", "r²SCAN can give a metal moments that are too large, or that the real one lacks, and can choose the wrong order."], "caution": "Some of these results are doubtful; see the notes after them.", "values": {"log_moment_slope_with_log_volume": 0.51, "hydrostatic_bulk_modulus_GPa": 56.2}, "structure": {"cell": {"a": 8.808, "b": 11.22, "c": 5.705}, "sites": [["Ag", "4a", 0, 0.0248, 0], ["Ag", "8b", 0.2122, 0.3784, 0.017], ["Se", "4a", 0, 0.3376, 0.5055], ["O", "4a", 0, 0.2817, 0.7738], ["O", "4a", 0, 0.4835, 0.5062], ["O", "8b", 0.1528, 0.2878, 0.3627], ["O", "8b", 0.1606, 0.0131, 0.2537]], "relaxed_in": "r²SCAN", "starting_structure": "a calculated one from the Alexandria database"}, "ground_state": {"method": "r²SCAN", "program": "dft", "energy_above_hull_meV_per_atom": 87, "magnetic_order": "antiferromagnetic"}, "notes_on_the_results": {"notes": ["With 2% less and more volume (steps of 0.02 in ln V), and the shape and atoms relaxed, in the same magnetic order, the pressure changes by +1.17 and −1.08 GPa, which is a bulk modulus of 56.2 GPa. Each 1% of volume changes a by 0.19%, b by 0.66% and c by 0.15%.", "The integral of the spin density's size, which is 0.08 μB per atom, changes by −0.98% when squeezed and by +1.04% when stretched, so d ln m/d ln V is 0.51.", "In this method a strain lowers the structure's energy, so it is mechanically unstable, and these results are for it with its symmetry kept."]}, "run_times": {"this_property": ["r²SCAN relaxation in a fixed cell, 8 runs (20 atoms, 288 k-points, spin-polarised): from 2.2 min (2 steps) to 5.5 min (6 steps) on 16 vCPUs, summing to 29 min."]}}